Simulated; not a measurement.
{"formula": "Cs2Mn(SeO4)2·6H2O", "space_group": "P2_1/c", "property": "magnetic ground state among collinear orders", "method": {"name": "r²SCAN+U (U = 1.7 eV on Mn)", "program": "dft", "known_error": "On oxides and halides with a U in our tests, it told rightly whether a magnet has a net moment or is an antiferromagnet in 158 of 184, missed measured ordered moments by 0.3 μB on average, and gave an order to 10 of 11 that really have none. Its competing phases and elements may have used any of our builds. Put on one zero, their energies agreed within 0.13 meV per atom in nine of ten, but about one magnetic run in fifty ended in another state."}, "notes": ["The moments are spins alone, and a site's is that within a sphere whose radius is about 0.4 of its atom's shortest bond.", "In our tests on oxides of divalent Mn or Ni, the gap in r²SCAN with a U was mostly too narrow, by up to 1.8 eV."], "caution": "Some of these results are doubtful; see the notes after them.", "structure": {"cell": {"a": 6.503, "b": 13.135, "c": 9.563, "beta": 106.27}, "sites": [["Cs", "4e", 0.3517, 0.1476, 0.6358], ["Mn", "2a", 0, 0, 0], ["H", "4e", 0.0141, 0.6837, 0.6546], ["H", "4e", 0.0753, 0.5983, 0.7743], ["H", "4e", 0.0956, 0.1299, 0.2397], ["H", "4e", 0.3176, 0.0979, 0.2121], ["H", "4e", 0.342, 0.5626, 0.4033], ["H", "4e", 0.3207, 0.6399, 0.5215], ["Se", "4e", 0.2597, 0.6431, 0.1002], ["O", "4e", 0.0074, 0.1113, 0.8273], ["O", "4e", 0.0402, 0.6844, 0.1372], ["O", "4e", 0.1656, 0.1123, 0.1647], ["O", "4e", 0.1997, 0.5711, 0.9538], ["O", "4e", 0.299, 0.5677, 0.4935], ["O", "4e", 0.4052, 0.5747, 0.2378], ["O", "4e", 0.4056, 0.7409, 0.0776]], "relaxed_in": "r²SCAN+U (U = 1.7 eV on Mn)", "starting_structure": "a measured one from the Crystallography Open Database"}, "values": {"magnetic_order": "ferromagnetic", "kind_of_order_is_decided_in_this_method": false, "net_moment_μB_per_formula_unit": 5.0, "magnetisation_T": 0.15, "site_moments_μB": {"Mn": 4.29}}, "ground_state": {"method": "r²SCAN+U", "program": "dft", "energy_above_hull_meV_per_atom": 0}, "notes_on_the_results": {"notes": ["The lowest orders that were compared lie within 1 meV per magnetic atom of each other, so in this method the crystal would order only below about 10 K, if at all, unless other pairs of spins couple more strongly.", "The magnetic order is undecided, since the lowest states are too close to rank with confidence. One of them has opposed spins and no net moment, and the values are for another.", "This is the lowest state found from six collinear starts. With the full k-points, and relaxed only where that promised a gain, the best other state, in which the share of Mn–Mn pairs that are opposed is none at 6.50 Å and all at 8.12 Å, lies within 0.1 meV per Mn of it."]}}